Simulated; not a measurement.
{"formula": "C16H28N2O5", "space_group": "P1", "property": "orbital make-up of the electronic states", "method": {"name": "r²SCAN+rVV10, with Löwdin's projections of the states", "program": "our DFT code", "known_error": "In our tests on 61 crystals, our DFT code and VASP agreed within 0.05 eV on a centre and 1 point on a share nine times in ten, but another choice of orbitals often changes a share by 10 to 60% of itself, and typically moves a centre by 0.1 eV, or by 0.3 for an early metal's d and 0.7 for a metal's p."}, "notes": ["Our DFT code projects the states on free atoms' orbitals, made orthogonal by Löwdin's method, and our own script averages over energy, so counts and shares are approximate.", "A shell's centre is the mean energy of the middle 80% of its filled states, over all its element's atoms, and its marks are the means around their 10% and 90% points. Its count includes its share of the bonds, so a formally empty shell has one too.", "What a shell has below the lowest energy that is counted, as in the 2s bands of N, O and F, is left out, so its count can be short.", "Energies are from the valence-band top, and states are counted down to −12 eV. A shell may have gaps between its marks, so its centre is a mean and needn't be a level. Weight in a distant band can pull a mark far out, and the centre too.", "The shares of the highest filled and the lowest empty state are means over any states that are degenerate with them. Those within 0.3 eV can differ, since a flatter band nearby can outweigh that state.", "The rest of the states lies in shells that aren't named, such as most elements' outer s, or in no orbital, as between the atoms.", "The remaining notes are on the crystal's structure and ground state.", "In a crystal of molecules, the gap in r²SCAN+rVV10 was typically 35 to 45% narrower than by G₀W₀ in our tests."], "caution": "The crystal's structure or ground state is in some doubt; see the notes after the results.", "structure": {"cell": {"a": 5.783, "b": 7.503, "c": 9.835, "alpha": 99.48, "beta": 95.38, "gamma": 89.94}, "sites": [["C", "1a", 0, 0, 0], ["C", "1a", -0.0171, 0.4532, 0.0973], ["C", "1a", -0.0106, 0.4293, 0.2286], ["C", "1a", 0.0449, 0.6898, 0.8948], ["C", "1a", 0.0903, 0.1484, 0.651], ["C", "1a", 0.1284, 0.4956, 0.8935], ["C", "1a", 0.2893, 0.82, 0.11], ["C", "1a", 0.3414, 0.4687, 0.8121], ["C", "1a", 0.4009, 0.9566, 0.7376], ["C", "1a", 0.4387, 0.2767, 0.8046], ["C", "1a", 0.5568, 0.5304, 0.4935], ["C", "1a", 0.5596, 0.3225, 0.4741], ["C", "1a", 0.7718, 0.7745, 0.3998], ["C", "1a", 0.7072, 0.2626, 0.3514], ["C", "1a", 0.7729, 0.5828, 0.4303], ["C", "1a", 0.7724, 0.4376, 0.2998], ["H", "1a", -0.0162, 0.4123, 0.8371], ["H", "1a", 0.0653, 0.2829, 0.6248], ["H", "1a", 0.13, 0.098, 0.9836], ["H", "1a", 0.0973, 0.0543, 0.5542], ["H", "1a", 0.1517, 0.4002, 0.2853], ["H", "1a", 0.2196, 0.861, 0.2098], ["H", "1a", 0.2835, 0.4907, 0.7066], ["H", "1a", 0.2663, 0.8574, 0.6924], ["H", "1a", 0.4242, 0.9176, 0.0992], ["H", "1a", 0.3655, 0.6877, 0.1052], ["H", "1a", 0.456, 0.9366, 0.8429], ["H", "1a", 0.3835, 0.2655, 0.4543], ["H", "1a", 0.4012, 0.5773, 0.4387], ["H", "1a", 0.5523, 0.9364, 0.6783], ["H", "1a", 0.5596, 0.5959, 0.6014], ["H", "1a", 0.6374, 0.6042, 0.8208], ["H", "1a", 0.6212, 0.7964, 0.3291], ["H", "1a", 0.6385, 0.2768, 0.5674], ["H", "1a", 0.6285, 0.4707, 0.2276], ["H", "1a", 0.6142, 0.1681, 0.2679], ["H", "1a", 0.7661, 0.8717, 0.4951], ["H", "1a", 0.857, 0.9938, 0.9198], ["H", "1a", 0.8211, 0.4761, 0.0374], ["H", "1a", 0.929, 0.8009, 0.3523], ["H", "1a", 0.8651, 0.1958, 0.3853], ["H", "1a", 0.938, 0.0456, 0.1013], ["H", "1a", 0.951, 0.6143, 0.6125], ["H", "1a", 0.9414, 0.1116, 0.7022], ["O", "1a", 0.1763, 0.4423, 0.0253], ["O", "1a", 0.5079, 0.5987, 0.8766], ["O", "1a", 0.6345, 0.2544, 0.8595], ["O", "1a", 0.9121, 0.7141, 0.7915], ["O", "1a", 0.9768, 0.555, 0.5193], ["N", "1a", 0.1043, 0.8232, -0.0005], ["N", "1a", 0.3067, 0.1364, 0.7366]], "relaxed_in": "r²SCAN+rVV10", "starting_structure": "a measured one from the Crystallography Open Database"}, "values": {"filled_shells": {"C 2p": {"electrons_per_atom": 2.8, "centre_eV": -5.21, "lower_mark_eV": -8.7, "upper_mark_eV": -2.2}, "H 1s": {"electrons_per_atom": 0.7, "centre_eV": -5.39, "lower_mark_eV": -9.5, "upper_mark_eV": -2.5}, "O 2p": {"electrons_per_atom": 4.6, "centre_eV": -3.86, "lower_mark_eV": -8.3, "upper_mark_eV": -0.9}, "N 2p": {"electrons_per_atom": 3.0, "centre_eV": -4.73, "lower_mark_eV": -8.3, "upper_mark_eV": -0.8}}, "shares_within_0.3_eV_of_the_valence_band_top_percent": {"C 2p": 68, "O 2p": 27, "H 1s": 2, "N 2p": 1, "the rest": 2}, "shares_within_0.3_eV_of_the_conduction_band_bottom_percent": {"C 2p": 51, "O 2p": 18, "N 2p": 15, "H 1s": 9, "the rest": 7}, "shares_of_the_highest_filled_state_percent": {"C 2p": 67, "O 2p": 28, "H 1s": 2, "N 2p": 1, "the rest": 2}, "shares_of_the_lowest_empty_state_percent": {"C 2p": 50, "O 2p": 17, "N 2p": 15, "H 1s": 11, "the rest": 7}}, "ground_state": {"method": "r²SCAN+rVV10", "program": "our DFT code", "energy_above_hull_meV_per_atom": 164, "magnetic_order": "none"}, "notes_on_the_results": {"notes": ["The remaining notes are on the crystal's structure and ground state.", "The crystal's relaxation moved far from the starting structure.", "Its volume ends 8% smaller than in the measured structure from which it began. The calculation leaves out thermal and zero-point expansion."]}, "run_times": {"this_property": ["Our DFT code, r²SCAN+rVV10 single point with density of states (51 atoms, 60 k-points, 480-point k-mesh for the density of states): 3.5 min on 16 vCPUs (AMD EPYC)."]}}